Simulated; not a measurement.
{"formula": "SrO", "space_group": "Fm-3m", "property": "relaxed structure and ground state", "method": {"name": "r²SCAN+D4", "program": "dft", "in_general": "The crystal is relaxed with density functional theory in a plane-wave PAW code, using r²SCAN+D4, with spin. That is r²SCAN, a meta-GGA functional, with the D4 correction for dispersion forces. DFT starts from a learned potential's guess (PET-MAD or PET-OMat) where that lies near the starting structure, and from the starting structure too where the guess goes far. A few collinear magnetic orders are tried wherever a moment survives, and the relaxation keeps the starting symmetry unless such an order lowers it. All this is at 0 K, for perfectly ordered crystals, without zero-point energy, spin–orbit coupling or a Hubbard U. D4 adds an attraction between pairs of atoms, whose strength goes by their elements, their numbers of neighbours and their estimated charges, and a term for triples. For many elements the pairs' strength can change abruptly with the number of neighbours, which put steps of up to 40 meV per atom in the energies of their measured crystals as we scaled the cells. Such steps turned up with Be, Na, Mg, K, Ca, Cr, Mn, Fe, Co, Ni, Rb, Sr, Tc, Ru, Pd, In, Sn, Cs, Ba, Eu, Re, Os, Tl and Pb, though seldom with some of them. Smaller ones, of up to about 7 meV per atom, also turned up with some of the other elements, most often Mo and W."}, "notes": ["The dispersion term of r²SCAN+D4 can change abruptly with an atom's number of neighbours. As we scaled measured crystals' cells, this put steps of up to 14 meV per atom in the energies of some with Sr. We didn't check this crystal or its elements' references for such a step. One could make its cell and energy wrong."], "structure": {"cell": {"a": 5.149}, "sites": [["Sr", "4a", 0, 0, 0], ["O", "4b", 0.5, 0.5, 0.5]], "relaxed_in": "r²SCAN+D4", "starting_structure": "a measured one from the Crystallography Open Database", "before_relaxation": {"space_group": "Fm-3m", "cell": {"a": 5.143}, "sites": [["Sr", "4a", 0, 0, 0], ["O", "4b", 0.5, 0.5, 0.5]]}}, "values": {"volume_Å3_per_atom": 17.06, "density_g_per_cm3": 5.04, "formation_energy_eV_per_atom": -3.017, "band_gap_eV": 3.8, "least_direct_gap_eV": 3.87, "magnetic_order": "none"}, "measured": ["Measured at 298 K: a = 5.161 Å (Verbraeken et al., Journal of Materials Chemistry, 2009; COD 7200689). The relaxed volume is 0.7% smaller.", "The calculation began from the structure of COD 7102430 (Hayward, Chemical Communications, 2004, doi:10.1039/b312792c)."], "notes_on_the_results": {"notes": ["Relaxed SrO: space group Fm-3m, 2 atoms in the primitive cell, 17.06 Å³ per atom, 5.04 g/cm³", "Neighbours: Sr has 6 O at 2.57 Å [SrO₆ octahedron]. O has 6 Sr at 2.57 Å. The shortest Sr–Sr distance is 3.64 Å.", "Formation energy: −3.017 eV per atom, from fcc Sr (space group Fm-3m, ferromagnetic in r²SCAN+D4, unlike the real metal; the moments lower it by about 8 meV per atom) and O₂ molecules.", "Magnetism: no moments survive from a start with parallel spins.", "Band gap (r²SCAN+D4): 3.80 eV, indirect, from Γ to X. The least direct gap is 3.87 eV, at X."]}, "run_times": {"this_calculation": ["r²SCAN+D4 single point, 2 runs (2 atoms): 1 s (10×10×10 k-mesh) and 2 s (7×7×7 k-mesh, spin-polarised) on 4 vCPUs (Intel Xeon).", "r²SCAN+D4 relaxation (2 atoms, 7×7×7 k-mesh, 4 steps): 2 s on 4 vCPUs (Intel Xeon).", "r²SCAN+D4 single point with band energies, 3 runs (2 atoms, 7×7×7 k-mesh): from 1 s (bands at 68 k-points) to 1 s (bands at 6 k-points) on 4 vCPUs (Intel Xeon), summing to 3 s.", "Together these used 32 vCPU-seconds."]}}